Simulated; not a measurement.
{"material": "Bi(0001) on WSi₂(101) (molybdenum disilicide structure)", "family": "metal films on silicides and a germanide", "design": {"metal": "Bi(0001)", "substrate": "WSi2(101)"}, "interface": "Bi(0001) on WSi₂(101) (molybdenum disilicide structure)", "metal_structure": "α-arsenic", "model": "A clean film on a clean face, at 0 K. It is strained to a common cell with at least six of its atoms to a layer, and never to a smaller one or a multiple of that, even where the two lattices match, so it usually meets the face at many different sites. The work of adhesion is the work to part them, or twice the metal's surface energy if that is less. The contact angle follows from it by the Young–Dupré equation.", "method": "r²SCAN+rVV10 with PAW at 450 eV, in the DFT code. The learned potential PET-MAD searched for the face's reconstruction and the film's placing, and DFT relaxed the lowest that it found, with the ceramic's lower half held and the film's outer layers rigid. There is no dipole correction. Each material's crystal and surface energy, and an insulator's band edges, were calculated once beforehand, and aren't among this design's timed runs.", "check_against_measurements": {"summary": "No measurement of wetting was found for these crystals, so the values are unchecked. On insulating oxides and halides, the same method's changes were 0.73 J/m² off, against 0.84 for predicting none.", "properties": {}}, "warnings": ["There is no spin–orbit coupling, which weakens the bonds of metallic bismuth, and lowers the conduction edge of a compound of lead or bismuth."], "caution": "Some of these results are doubtful; see the notes after them.", "work_of_adhesion_J_per_m2": 0.62, "work_to_part_J_per_m2": 0.9, "work_to_part_before_sides_relax_J_per_m2": 1.38, "work_to_part_by_PET_MAD_J_per_m2": 0.67, "given_back_as_sides_relax_J_per_m2": {"film": 0.44, "ceramic": 0.04}, "contact_angle_degrees": 0, "metal_surface_energy_J_per_m2": 0.31, "ceramic_surface_energy_mean_of_both_faces_J_per_m2": 2.57, "first_layer_above_highest_ceramic_atom_angstrom": 1.94, "first_layer_to_nearest_ceramic_atom": {"Bi–Si": {"least_angstrom": 2.72, "mean_angstrom": 2.89, "film_atoms": 6, "film_atoms_near_the_least": 5, "near_means_within_angstrom": 0.35}, "Bi–W": {"least_angstrom": 3.05, "mean_angstrom": 3.18, "film_atoms": 6, "film_atoms_near_the_least": 5, "near_means_within_angstrom": 0.35}}, "in_the_top_angstrom_of_a_cell_of_the_bare_face": "1 Si and 1 W", "area_angstrom2": 108.1, "film_principal_strains": [0.0206, -0.0028], "angle_as_laid_between_film_shortest_in_plane_bond_and_face_shortest_repeat_degrees": 8.8, "k_mesh": [6, 1, 1], "crystals": ["WSi₂ is indexed in I4/mmm, with a = 3.205 Å, c = 7.796 Å, as DFT relaxed it. It started from the Crystallography Open Database's entry 1532195, which PET-MAD relaxed first.", "Bi is indexed in R-3m, with a = 4.521 Å, c = 12.034 Å, as DFT relaxed it. It started from the Crystallography Open Database's entry 9009658, which PET-MAD relaxed first."], "structure_relaxed_by_PET_MAD": {"cell_angstrom": [[-3.369, 2.996, 0.0], [-15.854, -17.976, 0.0], [0.0, 0.0, 30.574]], "elements": ["Si", "Si", "Si", "Si", "Si", "Si", "Si", "Si", "W", "W", "W", "W", "W", "W", "W", "W", "Si", "Si", "Si", "Si", "Si", "Si", "Si", "Si", "Si", "Si", "Si", "Si", "Si", "Si", "Si", "Si", "W", "W", "W", "W", "W", "W", "W", "W", "Si", "Si", "Si", "Si", "Si", "Si", "Si", "Si", "Si", "Si", "Si", "Si", "Si", "Si", "Si", "Si", "W", "W", "W", "W", "W", "W", "W", "W", "Si", "Si", "Si", "Si", "Si", "Si", "Si", "Si", "Bi", "Bi", "Bi", "Bi", "Bi", "Bi", "Bi", "Bi", "Bi", "Bi", "Bi", "Bi", "Bi", "Bi", "Bi", "Bi", "Bi", "Bi", "Bi", "Bi", "Bi", "Bi", "Bi", "Bi", "Bi", "Bi", "Bi", "Bi", "Bi", "Bi", "Bi", "Bi", "Bi", "Bi", "Bi", "Bi"], "positions_angstrom": [[-17.98, -13.738, 5.5], [-13.471, -13.738, 5.5], [-11.192, -7.746, 5.5], [-12.332, -10.742, 5.5], [-10.053, -4.75, 5.5], [-5.544, -4.75, 5.5], [-3.265, 1.242, 5.5], [-4.405, -1.754, 5.5], [-15.76, -12.869, 6.45], [-14.621, -9.873, 6.45], [-8.973, -6.877, 6.45], [-10.112, -9.873, 6.45], [-7.833, -3.881, 6.45], [-6.694, -0.885, 6.45], [-16.9, -15.865, 6.45], [-2.185, -0.885, 6.45], [-14.677, -14.995, 7.328], [-13.538, -11.999, 7.328], [-11.259, -6.007, 7.328], [-12.398, -9.003, 7.328], [-6.75, -6.007, 7.328], [-5.611, -3.011, 7.328], [-19.186, -14.995, 7.328], [-4.471, -0.015, 7.328], [-16.928, -14.139, 8.339], [-15.788, -11.143, 8.339], [-10.14, -8.147, 8.339], [-11.28, -11.143, 8.339], [-9.001, -5.151, 8.339], [-7.862, -2.155, 8.339], [-2.213, 0.842, 8.339], [-3.353, -2.155, 8.339], [-14.666, -13.284, 9.342], [-13.527, -10.288, 9.342], [-7.878, -7.292, 9.342], [-12.387, -7.292, 9.342], [-6.739, -4.296, 9.342], [-5.6, -1.3, 9.342], [-15.805, -16.28, 9.342], [-4.46, 1.696, 9.342], [-16.92, -12.423, 10.345], [-12.416, -12.416, 10.366], [-10.134, -6.431, 10.32], [-11.292, -9.452, 10.342], [-8.982, -3.433, 10.33], [-4.487, -3.435, 10.351], [-18.069, -15.413, 10.335], [-3.361, -0.442, 10.344], [-15.793, -14.573, 11.312], [-14.639, -11.548, 11.354], [-9.012, -8.571, 11.237], [-13.522, -8.608, 11.373], [-7.845, -5.59, 11.277], [-6.716, -2.591, 11.331], [-1.099, 0.426, 11.283], [-5.592, 0.414, 11.326], [-18.082, -13.726, 12.25], [-13.571, -13.711, 12.293], [-11.258, -7.684, 12.227], [-12.384, -10.712, 12.307], [-10.119, -4.747, 12.251], [-5.621, -4.743, 12.278], [-3.359, 1.314, 12.254], [-4.494, -1.71, 12.31], [-15.906, -12.842, 13.123], [-11.362, -12.873, 13.302], [-9.004, -6.88, 13.06], [-10.15, -9.773, 13.09], [-7.901, -3.908, 13.132], [-3.44, -3.842, 13.143], [-16.968, -15.848, 13.124], [-2.287, -0.797, 13.115], [-19.307, -15.194, 15.042], [-14.106, -13.624, 15.245], [-14.765, -7.382, 15.429], [-11.064, -6.051, 14.841], [-9.214, -2.451, 15.226], [-20.461, -19.291, 15.348], [-18.457, -17.544, 16.984], [-17.005, -13.498, 16.373], [-14.342, -10.31, 16.136], [-13.064, -4.885, 17.025], [-8.409, -5.074, 17.009], [-23.118, -18.804, 16.952], [-21.323, -17.071, 19.45], [-16.996, -15.573, 19.45], [-16.038, -11.079, 19.45], [-11.711, -9.581, 19.45], [-10.754, -5.087, 19.45], [-6.426, -3.589, 19.45], [-19.561, -15.074, 21.062], [-15.234, -13.576, 21.062], [-14.277, -9.081, 21.062], [-9.95, -7.583, 21.062], [-8.992, -3.089, 21.062], [-20.519, -19.568, 21.062], [-18.757, -17.57, 23.461], [-17.8, -13.076, 23.461], [-13.473, -11.578, 23.461], [-12.515, -7.084, 23.461], [-8.188, -5.586, 23.461], [-23.084, -19.068, 23.461], [-21.323, -17.071, 25.074], [-16.996, -15.573, 25.074], [-16.038, -11.079, 25.074], [-11.711, -9.581, 25.074], [-10.754, -5.087, 25.074], [-6.426, -3.589, 25.074]]}, "structure_relaxed_by_DFT": {"cell_angstrom": [[-3.369, 2.996, 0.0], [-15.854, -17.976, 0.0], [0.0, 0.0, 30.574]], "elements": ["Si", "Si", "Si", "Si", "Si", "Si", "Si", "Si", "W", "W", "W", "W", "W", "W", "W", "W", "Si", "Si", "Si", "Si", "Si", "Si", "Si", "Si", "Si", "Si", "Si", "Si", "Si", "Si", "Si", "Si", "W", "W", "W", "W", "W", "W", "W", "W", "Si", "Si", "Si", "Si", "Si", "Si", "Si", "Si", "Si", "Si", "Si", "Si", "Si", "Si", "Si", "Si", "W", "W", "W", "W", "W", "W", "W", "W", "Si", "Si", "Si", "Si", "Si", "Si", "Si", "Si", "Bi", "Bi", "Bi", "Bi", "Bi", "Bi", "Bi", "Bi", "Bi", "Bi", "Bi", "Bi", "Bi", "Bi", "Bi", "Bi", "Bi", "Bi", "Bi", "Bi", "Bi", "Bi", "Bi", "Bi", "Bi", "Bi", "Bi", "Bi", "Bi", "Bi", "Bi", "Bi", "Bi", "Bi", "Bi", "Bi"], "positions_angstrom": [[-17.98, -13.738, 5.5], [-13.471, -13.738, 5.5], [-11.192, -7.746, 5.5], [-12.332, -10.742, 5.5], [-10.053, -4.75, 5.5], [-5.544, -4.75, 5.5], [-3.265, 1.242, 5.5], [-4.405, -1.754, 5.5], [-15.76, -12.869, 6.45], [-14.621, -9.873, 6.45], [-8.973, -6.877, 6.45], [-10.112, -9.873, 6.45], [-7.833, -3.881, 6.45], [-6.694, -0.885, 6.45], [-16.9, -15.865, 6.45], [-2.185, -0.885, 6.45], [-14.677, -14.995, 7.328], [-13.538, -11.999, 7.328], [-11.259, -6.007, 7.328], [-12.398, -9.003, 7.328], [-6.75, -6.007, 7.328], [-5.611, -3.011, 7.328], [-19.186, -14.995, 7.328], [-4.471, -0.015, 7.328], [-16.928, -14.139, 8.339], [-15.788, -11.143, 8.339], [-10.14, -8.147, 8.339], [-11.28, -11.143, 8.339], [-9.001, -5.151, 8.339], [-7.862, -2.155, 8.339], [-2.213, 0.842, 8.339], [-3.353, -2.155, 8.339], [-14.666, -13.284, 9.342], [-13.527, -10.288, 9.342], [-7.878, -7.292, 9.342], [-12.387, -7.292, 9.342], [-6.739, -4.296, 9.342], [-5.6, -1.3, 9.342], [-15.805, -16.28, 9.342], [-4.46, 1.696, 9.342], [-16.917, -12.418, 10.34], [-12.414, -12.42, 10.364], [-10.138, -6.432, 10.32], [-11.288, -9.449, 10.335], [-8.983, -3.433, 10.327], [-4.481, -3.435, 10.352], [-18.07, -15.422, 10.328], [-3.353, -0.442, 10.343], [-15.817, -14.577, 11.309], [-14.661, -11.563, 11.364], [-9.028, -8.558, 11.259], [-13.539, -8.596, 11.39], [-7.864, -5.59, 11.285], [-6.725, -2.59, 11.339], [-1.112, 0.433, 11.301], [-5.593, 0.427, 11.347], [-18.109, -13.711, 12.212], [-13.607, -13.71, 12.277], [-11.299, -7.675, 12.209], [-12.422, -10.696, 12.279], [-10.148, -4.732, 12.228], [-5.65, -4.74, 12.246], [-3.374, 1.319, 12.234], [-4.508, -1.699, 12.284], [-15.959, -12.868, 13.137], [-11.405, -12.888, 13.282], [-9.038, -6.843, 13.092], [-10.212, -9.767, 13.088], [-7.909, -3.909, 13.131], [-3.472, -3.843, 13.155], [-16.981, -15.815, 13.16], [-2.291, -0.782, 13.146], [-19.372, -15.151, 15.11], [-14.229, -13.624, 15.32], [-14.685, -7.39, 15.497], [-11.168, -6.059, 14.798], [-9.174, -2.631, 15.278], [-20.484, -19.337, 15.33], [-18.52, -17.541, 16.951], [-17.047, -13.458, 16.521], [-14.324, -10.398, 16.047], [-13.132, -4.793, 17.001], [-8.278, -5.061, 17.103], [-23.102, -18.873, 16.884], [-21.276, -17.046, 19.314], [-16.949, -15.548, 19.314], [-15.991, -11.054, 19.314], [-11.664, -9.556, 19.314], [-10.707, -5.062, 19.314], [-6.38, -3.564, 19.314], [-19.514, -15.049, 20.927], [-15.188, -13.551, 20.927], [-14.23, -9.057, 20.927], [-9.903, -7.559, 20.927], [-8.945, -3.064, 20.927], [-20.472, -19.543, 20.927], [-18.711, -17.546, 23.325], [-17.753, -13.051, 23.325], [-13.426, -11.553, 23.325], [-12.468, -7.059, 23.325], [-8.141, -5.561, 23.325], [-23.038, -19.044, 23.325], [-21.276, -17.046, 24.938], [-16.949, -15.548, 24.938], [-15.991, -11.054, 24.938], [-11.664, -9.556, 24.938], [-10.707, -5.062, 24.938], [-6.38, -3.564, 24.938]]}, "work_of_adhesion_is_capped": "The calculated work to part is larger than the metal's own work of cohesion, so the work of adhesion is the latter. The work to part is the interface's, and a margin of under about 0.1 J/m² doesn't settle which would break first.", "notes_on_the_results": {"warnings": ["The first layer's atoms have moved sideways against one another by 1.0 Å in rms, so that layer has turned or rearranged under the rest of the film, and the results are for that structure. In PET-MAD this placing takes 0.67 J/m² to part, against a median of 0.65 for all 16."]}, "run_times": ["search of a film's placings with PET-MAD (108 atoms): 82 s on 16 vCPUs (AMD EPYC).", "r²SCAN+rVV10 relaxation of a slab, 6 runs (36 to 108 atoms): 49 to 623 s each on 16 vCPUs (AMD EPYC, Intel Xeon)."]}